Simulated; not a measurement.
{"formula": "K4YNp3S8", "space_group": "R-3m", "property": "band gap", "method": {"name": "HSE06, without phonons or spin–orbit coupling", "program": "dft", "known_error": "We have no test on such magnets, and in our tests on four magnetic dioxides of actinides HSE06 missed the measured gap by 0.3 eV on average."}, "notes": ["Whether the gap is direct is left open, since the calculated cell is nearly 4 copies of a smaller one, whose bands it folds together.", "HSE06 with spin–orbit coupling isn't set up here for magnets.", "Spin–orbit coupling, which is left out, splits a partly filled f shell, and may change this gap markedly.", "The remaining notes are on the crystal's structure and ground state.", "A partly filled 5f shell has several states in r²SCAN, and a calculation can end in one that is up to 0.1 eV per atom above the lowest, with another gap and another ranking of the magnetic orders.", "The ground state's moments on neptunium are the spins alone, without the orbital moments that spin–orbit coupling brings. The real moments on neptunium, and their order, may be quite different, or they may vanish.", "r²SCAN puts the filled 5f levels of neptunium too high and the empty ones too low, so the real gap may be much wider than r²SCAN's.", "The ground state's two gaps alone don't show whether spin–orbit coupling has inverted the bands.", "r²SCAN+rVV10 can choose the wrong magnetic order, or give one to a crystal that really has none."], "caution": "The crystal's structure or ground state is in some doubt; see the notes after the results.", "structure": {"cell": {"a": 8.242, "c": 21.741}, "sites": [["K", "3a", 0, 0, 0], ["K", "9e", 0.5, 0, 0], ["Y", "3b", 0, 0, 0.5], ["Np", "9d", 0.5, 0, 0.5], ["S", "6c", 0, 0, 0.2358], ["S", "18h", 0.1637, 0.8363, 0.5688]], "relaxed_in": "r²SCAN+rVV10", "starting_structure": "a calculated one from the Alexandria database"}, "values": {"band_gap_eV": 1.45, "gap_type": null, "least_direct_gap_eV": null, "band_gap_with_spin_orbit_eV": null}, "ground_state": {"method": "r²SCAN+rVV10", "program": "dft", "energy_above_hull_meV_per_atom": 0, "band_gap_eV": 0.58, "band_gap_with_spin_orbit_eV": 0.35, "magnetic_order": "ferromagnetic", "kind_of_order_is_decided_in_this_method": false}, "notes_on_the_results": {"notes": ["The remaining notes are on the crystal's structure and ground state.", "The magnetic order is undecided, since the lowest states are too close to rank with confidence.", "The gap depends on the order: in r²SCAN+rVV10 and on the same k-points, another state, with opposed spins and no net moment, has a gap that is 0.15 eV wider.", "A run with spin–orbit coupling can settle in several states, so it was started both afresh and from the saved density of a run without the coupling. The start from the density gives the values with the coupling, since it ended 16 meV per Np atom below the fresh start, which had a gap of 0.25 eV. These starts can't rule out a still lower state. Each run that read the density was on the DFT code, and its time includes a repeat of the run that saved it."]}, "run_times": {"this_property": ["HSE06 single point with band energies, 2 runs (16 atoms, 16 k-points, bands at 2 k-points, spin-polarised): 2.7 to 7.0 min each on 16 vCPUs.", "PBEsol+U single point, 2 runs (16 atoms, 9 k-points, spin-polarised): 22 s to 2.2 min each on 4 vCPUs (Intel Xeon).", "PBEsol+U search for the lowest filling of the orbitals (16 atoms, 9 k-points, spin-polarised, light settings): 1.9 min on 4 vCPUs (Intel Xeon).", "Together these used 2.9 vCPU-hours."]}}